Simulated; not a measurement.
{"formula": "RhBi4Te", "space_group": "C2/c", "property": "orbital make-up of the electronic states", "method": {"name": "r²SCAN+rVV10, with Löwdin's projections of the states", "program": "our DFT code", "known_error": "In our tests on 61 crystals, our DFT code and VASP agreed within 0.05 eV on a centre and 1 point on a share nine times in ten, but another choice of orbitals often changes a share by 10 to 60% of itself, and typically moves a centre by 0.1 eV, or by 0.3 for an early metal's d and 0.7 for a metal's p."}, "notes": ["Our DFT code projects the states on free atoms' orbitals, made orthogonal by Löwdin's method, and our own script averages over energy, so counts and shares are approximate.", "A shell's centre is the mean energy of the middle 80% of its filled states, over all its element's atoms, and its marks are the means around their 10% and 90% points. Its count includes its share of the bonds, so a formally empty shell has one too.", "Energies are from the Fermi level, and states are counted down to −12 eV, or −17 for Bi 6s, Bi 6p, Te 5s and Te 5p. A shell may have gaps between its marks, so its centre is a mean and needn't be a level. Weight in a distant band can pull a mark far out, and the centre too.", "Densities of states are of both spins, and are converged to about 5%, except beside narrow peaks and in dips. Those at the Fermi level are averaged over about 0.1 eV, so beside a steep edge they take in its tail.", "The rest of the states lies in shells that aren't named, such as most elements' outer s, or in no orbital, as between the atoms. Most metals' empty p shells aren't projected on, so their neighbours' counts and shares take in part of that weight.", "These states are calculated without spin–orbit coupling, which would split Bi 6p and Te 5p."], "values": {"filled_shells": {"Rh 4d": {"electrons_per_atom": 8.4, "centre_eV": -2.89, "lower_mark_eV": -4.6, "upper_mark_eV": -1.1}, "Bi 6s": {"electrons_per_atom": 1.9, "centre_eV": -11.04, "lower_mark_eV": -12.9, "upper_mark_eV": -5.8}, "Bi 6p": {"electrons_per_atom": 2.9, "centre_eV": -3.25, "lower_mark_eV": null, "upper_mark_eV": -0.8}, "Te 5s": {"electrons_per_atom": 1.9, "centre_eV": -11.11, "lower_mark_eV": -12.7, "upper_mark_eV": -7.6}, "Te 5p": {"electrons_per_atom": 4.3, "centre_eV": -2.7, "lower_mark_eV": -5.4, "upper_mark_eV": -0.9}}, "states_at_the_fermi_level_per_eV_per_atom": 0.4, "mean_states_per_eV_per_atom_in_ranges_from_the_fermi_level": {"−1.5 to 0 eV": 0.51, "−0.3 to 0 eV": 0.39, "0 to 0.3 eV": 0.43, "0 to 1.5 eV": 0.52}, "shares_at_the_fermi_level_percent": {"Bi 6p": 58, "Rh 4d": 21, "Te 5p": 13, "Bi 6s": 3, "Te 5s": 1, "the rest": 3}, "states_at_the_fermi_level_per_eV_per_atom_of_its_element": {"Rh 4d": 0.49, "Bi 6s": 0.018, "Bi 6p": 0.35, "Te 5s": 0.027, "Te 5p": 0.32}}, "structure": {"cell": {"a": 9.026, "b": 13.395, "c": 6.19, "beta": 111.3}, "sites": [["Rh", "4e", 0, 0.0157, 0.25], ["Bi", "8f", 0.1005, 0.1702, 0.5817], ["Bi", "8f", 0.2462, 0.431, 0.8797], ["Te", "4e", 0, 0.3836, 0.25]], "relaxed_in": "r²SCAN+rVV10", "starting_structure": "a calculated one from the Alexandria database"}, "ground_state": {"method": "r²SCAN+rVV10", "program": "our DFT code", "energy_above_hull_meV_per_atom": 119, "magnetic_order": "none"}, "notes_on_the_results": {"notes": ["Part of Bi 6p lies far down, among the s bands, which pull its lower mark down to −7.2 eV, so that isn't given as a value.", "Within 1.5 eV of the Fermi level the density of states, per eV and atom and averaged over about 0.1 eV, is highest (0.73) at the upper end of that range. Within 1.5 eV of the Fermi level it is lowest (0.37) at −0.10 eV."]}, "run_times": {"this_property": ["Our DFT code, r²SCAN+rVV10 single point with density of states (12 atoms, 150 k-points, 972-point k-mesh for the density of states): 56 s on 16 vCPUs (AMD EPYC)."]}}